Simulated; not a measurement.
{"formula": "CePN3", "space_group": "Cmcm", "property": "band gap", "method": {"name": "HSE06, without phonons or spin–orbit coupling, but for the values that name the coupling", "program": "dft", "known_error": "In our three tests on gaps that end in an empty f level, HSE06 without spin–orbit coupling lay 0 to 1.1 eV above the measured optical gap."}, "notes": ["HSE06's band edges were sought on its k-mesh, at points where the ground state's bands lie at or near their edges, and where its own levels pointed to a narrower gap. So a place that symmetry doesn't fix is usually taken from those bands, and is only rough.", "Coordinates of k are in the reciprocal axes of the conventional cell."], "structure": {"cell": {"a": 11.948, "b": 6.876, "c": 9.627}, "sites": [["Ce", "4a", 0, 0, 0], ["Ce", "8e", 0.3278, 0, 0], ["P", "4c", 0, 0.4132, 0.25], ["P", "8g", 0.1251, 0.79, 0.25], ["N", "4c", 0, 0.8914, 0.25], ["N", "8f", 0, 0.3076, 0.1006], ["N", "8g", 0.1135, 0.5509, 0.25], ["N", "16h", 0.1784, 0.156, 0.6024]], "relaxed_in": "r²SCAN", "starting_structure": "a guess, made by putting other elements into another crystal's structure, and relaxing or resizing it with learned potentials"}, "values": {"band_gap_eV": 2.47, "gap_type": "indirect, but nearly direct", "valence_top_at": "near k = (1, 0.24, 0)", "conduction_bottom_at": "near k = (0, 0, 0.33)", "least_direct_gap_eV": 2.49, "least_direct_gap_at": "Γ", "band_gap_with_spin_orbit_eV": 2.4}, "ground_state": {"method": "r²SCAN", "program": "dft", "energy_above_hull_meV_per_atom": 0, "band_gap_eV": 1.32, "magnetic_order": "none"}, "notes_on_the_results": {"notes": ["The gap with spin–orbit coupling is HSE06's, less the 0.07 eV that the coupling takes from the gap in r²SCAN on this structure."]}, "run_times": {"this_property": ["HSE06 single point with band energies (30 atoms, 48 k-points, bands at 5 k-points): 4.6 min on 16 vCPUs (AMD EPYC).", "r²SCAN+SOC single point with band energies (30 atoms, 24 k-points, with a search for the band edges over many further k-points): 40 s on 16 vCPUs (Intel Xeon).", "Together these used 85 vCPU-minutes.", "Of these, the runs added for a study of the band edges with spin–orbit coupling (methods run: r²SCAN+SOC) used 11 vCPU-minutes.", "A calculation may also rest on runs that weren't added for it."]}}